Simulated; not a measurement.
{"formula": "Mg2Pt4Al3", "space_group": "Cmce", "property": "electric field gradients and quadrupole couplings", "method": {"name": "r²SCAN", "program": "dft", "known_error": "These runs use's own PAW data, which differ from the ground state's."}, "notes": ["The gradients are for atoms at rest. Vzz is the tensor's principal value of largest size. A coupling is the size of eQVzz/h, for the isotope's tabulated quadrupole moment Q (Stone, IAEA, INDC(NDS)-0833, 2021). A site's number counts its element's sites in the structure's order.", "Spin–orbit coupling is left out, which can move the gradients at and beside Pt. In our tests it moved some heavy elements' by next to nothing, and Bi's in Bi₂Se₃ by over half."], "caution": "Some of these results are doubtful; see the notes after them.", "structure": {"cell": {"a": 5.564, "b": 14.807, "c": 7.138}, "sites": [["Mg", "8f", 0, 0.096, 0.407], ["Pt", "8e", 0.25, 0.4365, 0.25], ["Pt", "8f", 0, 0.175, 0.035], ["Al", "4a", 0, 0, 0], ["Al", "8e", 0.25, 0.2673, 0.25]], "relaxed_in": "r²SCAN", "starting_structure": "a calculated one from the Alexandria database"}, "values": {"sites": {"Mg": {"Vzz_1e21_V_per_m2": -0.89, "asymmetry": 0.94, "isotope": "25Mg", "quadrupole_coupling_size_MHz": 4.29, "highest_NQR_line_MHz": 1.15}, "Pt1": {"Vzz_1e21_V_per_m2": -24.0, "asymmetry": 0.34, "Vzz_axis": "at 47° to its shortest bond (to Al)"}, "Pt2": {"Vzz_1e21_V_per_m2": -20.2, "asymmetry": 0.71, "Vzz_axis": "at 35° to its shortest bond (to Al)"}, "Al1": {"Vzz_1e21_V_per_m2": -3.45, "asymmetry": 0.58, "isotope": "27Al", "quadrupole_coupling_size_MHz": 12.2, "highest_NQR_line_MHz": 3.47}, "Al2": {"Vzz_1e21_V_per_m2": 1.49, "asymmetry": 0.48, "isotope": "27Al", "quadrupole_coupling_size_MHz": 5.28, "highest_NQR_line_MHz": 1.52}}}, "ground_state": {"method": "r²SCAN", "program": "dft", "energy_above_hull_meV_per_atom": 69, "magnetic_order": "none"}, "notes_on_the_results": {"notes": ["By Löwdin's projections in the DFT code, Pt1's d orbitals hold 9.21 electrons, and dxy + dx²−y² − (dxz + dyz)/2 − dz² is +0.09, with z along the axis of Vzz; Pt2's d orbitals hold 9.19 electrons, and dxy + dx²−y² − (dxz + dyz)/2 − dz² is +0.11, with z along the axis of Vzz. These counts move charge from anions to cations, so they compare only between sites with like neighbours, and to about 0.03 electron. A positive imbalance makes Vzz more positive, but uneven p orbitals, which aren't counted, often outweigh it.", "The gradient at Pt1 and Pt2 is what is left of large parts that cancel.", "At Mg, Al1 and Al2, a coarser mesh of k-points may change the gradient by up to a quarter, or by 0.04 × 10²¹ V/m² where it is small.", "We haven't compared a gradient at Pt1 and Pt2 with measurement, so the known error doesn't cover it.", "Where the asymmetry is near 1, Vzz's sign and axis say little."]}, "run_times": {"this_property": ["r²SCAN single point with electric field gradients (18 atoms, 756 k-points): 2.5 min on 4 vCPUs (Intel Xeon).", "r²SCAN single point with electric field gradients on a coarser k-mesh as a check (18 atoms, 320 k-points): 1.9 min on 4 vCPUs (Intel Xeon).", "r²SCAN single point (18 atoms, 320 k-points): 16 s on 16 vCPUs (AMD EPYC).", "Together these used 22 vCPU-minutes."]}}